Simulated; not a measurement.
{"what": "The passage of one Mg atom through monolayer 1T-PtSe₂ with one Se vacancy in the upper face.", "series": ["Metals through monolayer 1T-PtSe₂ with one Se vacancy in the upper face (the metal changes)", "Mg through openings in monolayer 1T-PtSe₂ (the opening changes)", "Mg through sheets with one chalcogen vacancy in the upper face (the sheet changes)"], "method": "Plane-wave PAW DFT in our DFT code, with a smooth cutoff about 570 eV, Gaussian smearing of 0.01 eV, a dipole correction and a search for lower electronic states at each minimum and top. Structures, and every value that names no other method, are from r²SCAN+rVV10 on Γ alone, at its own lattice constant. The values of HSE06+rVV10, rev-vdW-DF2, RPBE are single points at those structures, and not their own minima or saddles. HSE06's rVV10 has our DFT code's own fitted damping. RPBE has no dispersion. Each value under energies includes the change that r²SCAN+rVV10 gave on a Γ-centred 3×3 k-mesh. The periodic cell is neutral, with one guest, and the sheet free-standing, with no substrate, metal film or field. Energies are static, with no zero-point or thermal terms, and with collinear spin and no spin–orbit coupling.", "search": "The learned potential PET-MAD-S 1.6 proposed the structures: it dropped the atom on up to ten spots of each face (or of one, where they're alike) and put it at 16 random places in the sheet, all within 2.7 Å of the defect's middle, and relaxed 14 ways through, of which 2 had their minima relaxed in DFT. The minima and tops given here were then relaxed in r²SCAN+rVV10, with every atom free and the cell fixed, the tops by a climbing elastic band. The atom was also dropped into the widest channel in r²SCAN+rVV10 itself. The path is the lowest over all those hops, which may be joined through copies by symmetry. Hops that looked far lower than the highest weren't climbed. No path was tried on which the atom stays behind in place of one of the sheet's, so a lower route may exist.", "lab_check": "The barriers are unchecked, as we found no measured one for a metal's passage through a known opening. Against related measurements, mostly on supported sheets or bulk crystals, r²SCAN+rVV10 missed two of our marks. Taking a top under the free atom's energy plus 0.3 eV as passable, it gave 4 of 5 reported outcomes (3 of them inferred with DFT's help), but not the only one that was blocked, Au at bilayer silica. For K on graphene it gave a binding 46% (0.46 eV) stronger, and a height just over 7% lower, than those on graphite, against marks of 25% and 7%. It met our marks on 6 bond lengths in graphene's holes (1.2% off on average; 4 are EXAFS fits of N-doped carbon powders) and on adatoms' sites and magnetism (5 of 6 right, but not Co's site).", "known_errors": "The search can miss a lower path or minimum. A second one, with other random starts and twice the effort, moved 5 of 58 random cases' barriers by over 0.1 eV: one down by 0.4 eV (53%), and four up by 8 to 14%. Another learned potential led DFT to a barrier over 0.1 eV lower in 2 of 27 (by 4 to 5%), and to such a deeper minimum in 1 of 28 (by 7% of its binding). Cells about twice as large moved 10 barriers by 0.05 eV on average (1.5% of their mean, but 45% of the smallest), and their binding energies by up to 7%, though the cases that depend most on the k-mesh weren't among them. In 4 cases VASP, on the same structures, differed by up to 0.02 eV in the barrier (at most 8%) and up to 0.13 eV in the binding energy (29% of that one).", "definitions": "A minimum counts if the guest has pulled none of the sheet's atoms from its place and lies within 3.5 Å of the defect's axis, or else only where no other was found. A landing is the lowest such one that an atom dropped from that side relaxed into, which can lie within the sheet, or at which the proposed paths stopped at over 1.8 Å from the middle on that side, if the way from there has the same top. A barrier is the path's top over that landing, so it leaves out the energy to get away again afterwards. The binding energy is the free atom's and the empty sheet's, less that of the deepest minimum that counts, which needn't lie on the path. A height is over the sheet's middle plane, as that lies about the atom. The solid metal is hcp Mg.", "empty_sheet": {"cell": "Pt16Se31", "unstrained_lattice_constant_A": 3.684, "faces_are_alike": false, "widest_straight_channel_radius_to_the_nuclei_A": 2.09, "cell_moment_muB": {"r²SCAN+rVV10": 0.0, "HSE06+rVV10": 0.0, "rev-vdW-DF2": 0.0, "RPBE": 0.0}, "highest_filled_and_lowest_empty_level_from_the_upper_vacuum_eV": {"r²SCAN+rVV10": [-5.75, -4.65], "HSE06+rVV10": [-5.93, -4.52]}, "about": "This is the lowest form that was found from starts near the plain cut. One whose atoms have hopped to other sites could be lower.", "largest_move_as_the_opening_relaxed_A": 0.09}, "free_atom_moment_muB": {"r²SCAN+rVV10": 0.0, "HSE06+rVV10": 0.0, "rev-vdW-DF2": 0.0, "RPBE": 0.0}, "outcome": "In r²SCAN+rVV10 the cell's moment is 2 μB at the upper landing and 0 at the top, so the barrier assumes that the spin changes freely on the way. In r²SCAN+rVV10 the opening holds the atom 1.8 eV more tightly than the perfect sheet does, so getting away costs more than passing.", "energies": {"barrier_from_above_eV": {"r²SCAN+rVV10": 1.5, "HSE06+rVV10": 1.71, "rev-vdW-DF2": 1.32, "RPBE": 1.09}, "barrier_from_below_eV": {"r²SCAN+rVV10": 1.1, "HSE06+rVV10": 1.29, "rev-vdW-DF2": 0.96, "RPBE": 0.86}, "binding_energy_eV": {"r²SCAN+rVV10": 2.77, "HSE06+rVV10": 2.81, "rev-vdW-DF2": 2.16, "RPBE": 1.69}, "top_over_the_free_atom_eV": {"r²SCAN+rVV10": -1.27, "HSE06+rVV10": -1.1, "rev-vdW-DF2": -0.84, "RPBE": -0.6}, "deepest_minimum_over_the_solid_metal_eV": {"r²SCAN+rVV10": -0.96}, "top_over_the_solid_metal_eV": {"r²SCAN+rVV10": 0.54}, "deepest_minimum_over_an_adatom_on_the_perfect_sheet_eV": {"r²SCAN+rVV10": -1.8, "HSE06+rVV10": -2.0, "rev-vdW-DF2": -1.44, "RPBE": -1.35}, "top_over_an_adatom_on_the_perfect_sheet_eV": {"r²SCAN+rVV10": -0.29, "HSE06+rVV10": -0.29, "rev-vdW-DF2": -0.12, "RPBE": -0.26}}, "agreement": {"barrier_from_above": "The 4 functionals span 0.62 eV (41% of r²SCAN+rVV10's value), and agree on the sign.", "binding_energy": "The 4 functionals span 1.12 eV (40% of r²SCAN+rVV10's value), and agree on the sign.", "top_over_the_free_atom": "The 4 functionals span 0.67 eV (53% of r²SCAN+rVV10's value), and agree on the sign."}, "rates": {"about": "log₁₀ of the passages a second of an atom at the upper landing, by Arrhenius's law with an assumed, and not calculated, attempt frequency of 10¹³ per second. It leaves out getting away on the far side, and the atom's leaving by easier ways.", "at_100_C": {"r²SCAN+rVV10": -7.3, "HSE06+rVV10": -10.1, "rev-vdW-DF2": -4.8, "RPBE": -1.7, "spread_in_decades": 8.4}, "at_400_C": {"r²SCAN+rVV10": 1.8, "HSE06+rVV10": 0.2, "rev-vdW-DF2": 3.1, "RPBE": 4.8, "spread_in_decades": 4.6}}, "landing_from_above": {"height_A": 1.27, "nearest_neighbours_A": {"Pt": [2.53, 2.53, 2.53]}, "guest_hirshfeld_moment_muB": 0.05, "guest_bader_charge_e": 1.55, "largest_move_of_a_sheet_atom_A": 0.21, "cell_moment_muB": {"r²SCAN+rVV10": 2.0, "HSE06+rVV10": 2.0, "rev-vdW-DF2": 2.0, "RPBE": 2.0}, "highest_filled_and_lowest_empty_level_from_the_upper_vacuum_eV": {"r²SCAN+rVV10": [-5.28, -4.71], "HSE06+rVV10": [-5.58, -4.61]}}, "landing_from_below": {"height_A": -2.19, "nearest_neighbours_A": {"Se": [2.45, 2.6, 2.6], "Pt": [2.5]}, "guest_hirshfeld_moment_muB": 0.0, "guest_bader_charge_e": 1.61, "sheet_bonds_opened": ["Pt–Se from 2.52 to 3.75 Å"], "largest_move_of_a_sheet_atom_A": 0.92, "cell_moment_muB": {"r²SCAN+rVV10": 0.0, "HSE06+rVV10": 0.0, "rev-vdW-DF2": 0.0, "RPBE": 0.0}, "highest_filled_and_lowest_empty_level_from_the_upper_vacuum_eV": {"r²SCAN+rVV10": [-5.36, -4.67], "HSE06+rVV10": [-5.67, -4.49]}}, "top_of_the_path": {"height_A": -0.58, "nearest_neighbours_A": {"Pt": [2.47], "Se": [2.52, 2.52, 2.64]}, "guest_hirshfeld_moment_muB": 0.0, "guest_bader_charge_e": 1.62, "sheet_bonds_opened": ["Pt–Se from 2.47 to 4.33 Å", "Pt–Se from 2.52 to 3.28 Å", "Pt–Se from 2.47 to 4.33 Å"], "largest_move_of_a_sheet_atom_A": 1.89, "cell_moment_muB": {"r²SCAN+rVV10": 0.0, "HSE06+rVV10": 0.0, "rev-vdW-DF2": 0.0, "RPBE": 0.0}, "highest_filled_and_lowest_empty_level_from_the_upper_vacuum_eV": {"r²SCAN+rVV10": [-5.68, -5.38], "HSE06+rVV10": [-5.85, -5.29]}, "energy_of_bending_the_sheet_alone_eV": 4.63}, "path": {"about": "From above to below, in r²SCAN+rVV10, without the finer mesh. Energies count from the landing from above, and the images' include the smearing's entropy.", "steps": [{"minimum_eV": 0.0, "height_A": 1.27, "nearest_neighbours_A": {"Pt": [2.53, 2.53, 2.53]}}, {"hop": "climbed", "top_eV": 1.24, "images_height_A": [1.27, 0.73, 0.21, -0.05, -0.19, -0.09], "images_eV": [0.0, 0.9, 1.24, 1.12, 0.92, 0.71], "images_cell_moment_muB": [2.0, 2.0, 0.0, 0.0, 0.0, 0.0]}, {"minimum_eV": 0.71, "height_A": -0.09, "nearest_neighbours_A": {"Pt": [2.53, 2.78, 2.78], "Se": [2.54, 2.54]}}, {"hop": "climbed", "top_eV": 1.43, "images_height_A": [-0.09, -0.73, -0.58, -0.65, -1.71, -1.69], "images_eV": [0.71, 0.94, 1.43, 1.25, 0.91, 0.55], "images_cell_moment_muB": [0, 0, 0, 0, 0, 0]}, {"minimum_eV": 0.55, "height_A": -1.69, "nearest_neighbours_A": {"Pt": [2.52], "Se": [2.52, 2.56, 2.56]}}, {"hop": "climbed", "top_eV": 0.58, "images_height_A": [-1.69, -1.82, -1.93, -2.07, -2.19], "images_eV": [0.55, 0.58, 0.54, 0.43, 0.37], "images_cell_moment_muB": [0.0, 0.0, 0.0, 0.0, 0.0]}, {"minimum_eV": 0.37, "height_A": -2.19, "nearest_neighbours_A": {"Se": [2.45, 2.6, 2.6], "Pt": [2.5]}}], "crosses_this_far_from_the_axis_A": 0.8, "higher_paths_tops_eV": [1.79]}, "structures": {"about": "Cartesian positions in Å, from r²SCAN+rVV10, of the guest and of 24 of the sheet's atoms about its way.", "cell": [[14.737, 0.0, 0.0], [-7.368, 12.763, 0.0], [0.0, 0.0, 17.0]], "empty": ["Pt -1.81 1.04 -0.08", "Se -1.84 -1.06 -1.37", "Pt -3.67 4.24 0.03", "Se -1.80 3.12 1.31", "Se -3.71 2.14 -1.32", "Pt 0.00 -2.09 -0.08", "Se 1.81 -3.12 1.31", "Se 0.00 -4.29 -1.31", "Pt 1.81 1.04 -0.08", "Se 3.61 0.00 1.31", "Se 1.84 -1.06 -1.37", "Pt 0.00 4.24 -0.02", "Se 1.80 3.13 1.31", "Se 0.00 2.12 -1.37", "Se -1.85 5.31 -1.32", "Pt 3.67 -2.12 -0.02", "Se 3.71 2.14 -1.32", "Pt -5.50 1.06 0.03", "Se -3.61 0.00 1.31", "Se -5.52 -1.05 -1.32", "Se -5.51 3.18 1.37", "Pt -3.67 -2.12 -0.02", "Se -1.81 -3.12 1.31", "Se -3.67 -4.26 -1.32"], "landing_from_above": ["Mg 0.00 0.00 1.29", "Pt -1.89 1.09 0.02", "Se -1.81 -1.05 -1.26", "Pt -3.69 4.25 -0.01", "Se -1.85 3.19 1.34", "Se -3.85 2.22 -1.44", "Pt 0.00 -2.19 0.02", "Se 1.84 -3.20 1.34", "Se 0.00 -4.45 -1.44", "Pt 1.89 1.09 0.02", "Se 3.69 0.01 1.34", "Se 1.81 -1.05 -1.26", "Pt 0.00 4.25 0.02", "Se 1.85 3.19 1.34", "Se 0.00 2.10 -1.26", "Se -1.84 5.31 -1.32", "Pt 3.68 -2.13 0.02", "Se 3.85 2.23 -1.44", "Pt -5.53 1.07 -0.01", "Se -3.69 0.01 1.34", "Se -5.52 -1.06 -1.32", "Se -5.53 3.19 1.32", "Pt -3.68 -2.13 0.02", "Se -1.84 -3.20 1.34", "Se -3.68 -4.25 -1.32"], "landing_from_below": ["Mg -2.24 1.29 -2.22", "Pt -1.63 0.94 0.19", "Se -1.78 -1.10 -1.32", "Pt -3.72 4.26 -0.13", "Se -1.88 3.12 1.24", "Se -4.34 2.50 -1.88", "Pt 0.07 -2.13 -0.02", "Se 1.84 -3.13 1.37", "Se 0.02 -4.34 -1.30", "Pt 1.88 1.00 -0.02", "Se 3.63 -0.02 1.37", "Se 1.89 -1.09 -1.30", "Pt -0.01 4.23 -0.01", "Se 1.80 3.12 1.35", "Se 0.07 2.09 -1.32", "Se -1.82 5.32 -1.37", "Pt 3.72 -2.15 0.05", "Se 3.77 2.15 -1.30", "Pt -5.55 1.09 -0.13", "Se -3.64 0.07 1.24", "Se -5.52 -1.08 -1.37", "Se -5.52 3.19 1.23", "Pt -3.67 -2.11 -0.01", "Se -1.80 -3.12 1.35", "Se -3.67 -4.26 -1.29"], "top_of_the_path": ["Mg -1.60 0.92 -0.61", "Pt -2.51 1.45 1.63", "Se -1.84 -1.38 -1.58", "Pt -3.65 4.30 0.07", "Se -1.72 3.64 1.58", "Se -3.81 2.20 -1.29", "Pt 0.02 -2.19 -0.15", "Se 1.81 -3.13 1.28", "Se 0.03 -4.32 -1.40", "Pt 1.91 1.08 -0.15", "Se 3.61 -0.01 1.28", "Se 1.86 -1.07 -1.41", "Pt 0.06 4.29 -0.06", "Se 1.87 3.14 1.24", "Se 0.28 2.29 -1.58", "Se -1.84 5.32 -1.32", "Pt 3.68 -2.13 -0.04", "Se 3.76 2.14 -1.40", "Pt -5.55 1.01 0.07", "Se -4.02 -0.33 1.58", "Se -5.53 -1.07 -1.32", "Se -5.50 3.17 1.38", "Pt -3.68 -2.20 -0.06", "Se -1.79 -3.19 1.24", "Se -3.64 -4.29 -1.43"]}, "run_times": ["relaxation with r²SCAN+rVV10 in our DFT code (3 atoms): 9 s on 8 vCPUs (AMD EPYC).", "starting structures, relaxed by the learned potential PET-MAD-S 1.6 (47 atoms): 26 s on 4 vCPUs (AMD EPYC).", "r²SCAN+rVV10 relaxations in our DFT code, with searches for lower electronic states, 24 runs (47 to 48 atoms): 102 to 470 s each on 16 vCPUs (AMD EPYC).", "a search for resting places and paths, by the learned potential PET-MAD-S 1.6 (48 atoms): 357 s on 8 vCPUs (Intel Xeon).", "r²SCAN+rVV10 climbing elastic band in our DFT code, with a search for lower electronic states at its top, 5 runs (48 atoms): 398 to 1,523 s each on 16 vCPUs (AMD EPYC).", "single points in our DFT code, with searches for lower electronic states, by r²SCAN+rVV10, rev-vdW-DF2, RPBE, 5 runs (1 to 48 atoms): 57 to 1,275 s each on 16 vCPUs (AMD EPYC).", "HSE06+rVV10 single point in our DFT code, started from r²SCAN+rVV10's, with searches for lower electronic states, 5 runs (1 to 48 atoms): 13 to 46 s each on one H200.", "single points in our DFT code, with searches for lower electronic states, by r²SCAN+rVV10 (47 atoms): 291 s on 16 vCPUs (AMD EPYC).", "r²SCAN+rVV10 relaxation of the solid metal in our DFT code (2 atoms): 22 s on 8 vCPUs (AMD EPYC)."]}